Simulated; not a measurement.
{"formula": "Pt6ZnSn", "space_group": "P4/mmm", "property": "orbital make-up of the electronic states", "method": {"name": "r²SCAN, with Löwdin's projections of the states", "program": "our DFT code", "known_error": "In our tests on 61 crystals, our DFT code and VASP agreed within 0.05 eV on a centre and 1 point on a share nine times in ten, but another choice of orbitals often changes a share by 10 to 60% of itself, and typically moves a centre by 0.1 eV, or by 0.3 for an early metal's d and 0.7 for a metal's p."}, "notes": ["Our DFT code projects the states on free atoms' orbitals, made orthogonal by Löwdin's method, and our own script averages over energy, so counts and shares are approximate.", "A shell's centre is the mean energy of the middle 80% of its filled states, over all its element's atoms, and its marks are the means around their 10% and 90% points. Its count includes its share of the bonds, so a formally empty shell has one too.", "In our tests against measurement (in arXiv:1505.05245 and arXiv:2007.11150), r²SCAN put the d states of Zn and Cd 1.6 to 3.2 eV too high.", "Energies are from the Fermi level, and states are counted down to −12 eV, or −17 for Zn 3d, Sn 5s and Sn 5p. A shell may have gaps between its marks, so its centre is a mean and needn't be a level. Weight in a distant band can pull a mark far out, and the centre too.", "Densities of states are of both spins, and are converged to about 5%, except beside narrow peaks and in dips. Those at the Fermi level are averaged over about 0.1 eV, so beside a steep edge they take in its tail.", "The rest of the states lies in shells that aren't named, such as most elements' outer s, or in no orbital, as between the atoms. Most metals' empty p shells aren't projected on, so their neighbours' counts and shares take in part of that weight.", "These states are calculated without spin–orbit coupling, which would split Pt 5d and Sn 5p."], "structure": {"cell": {"a": 3.961, "c": 7.92}, "sites": [["Pt", "1a", 0, 0, 0], ["Pt", "1b", 0, 0, 0.5], ["Pt", "4i", 0, 0.5, 0.2405], ["Zn", "1c", 0.5, 0.5, 0], ["Sn", "1d", 0.5, 0.5, 0.5]], "relaxed_in": "r²SCAN", "starting_structure": "a calculated one from the Alexandria database"}, "values": {"filled_shells": {"Pt 5d": {"electrons_per_atom": 9.0, "centre_eV": -3.29, "lower_mark_eV": -5.9, "upper_mark_eV": -1.0}, "Zn 3d": {"electrons_per_atom": 10.0, "centre_eV": -6.98, "lower_mark_eV": -7.3, "upper_mark_eV": -5.7}, "Sn 5s": {"electrons_per_atom": 1.5, "centre_eV": -7.73, "lower_mark_eV": -10.7, "upper_mark_eV": -0.6}, "Sn 5p": {"electrons_per_atom": 2.5, "centre_eV": -5.17, "lower_mark_eV": -7.8, "upper_mark_eV": -1.7}}, "states_at_the_fermi_level_per_eV_per_atom": 0.74, "mean_states_per_eV_per_atom_in_ranges_from_the_fermi_level": {"−1.5 to 0 eV": 0.94, "−0.3 to 0 eV": 0.73, "0 to 0.3 eV": 0.59, "0 to 1.5 eV": 0.26}, "shares_at_the_fermi_level_percent": {"Pt 5d": 86, "Sn 5p": 3, "Sn 5s": 2, "the rest": 9}, "states_at_the_fermi_level_per_eV_per_atom_of_its_element": {"Pt 5d": 0.85, "Zn 3d": 0.009, "Sn 5s": 0.096, "Sn 5p": 0.16}}, "ground_state": {"method": "r²SCAN", "program": "our DFT code", "energy_above_hull_meV_per_atom": 3, "magnetic_order": "none"}, "notes_on_the_results": {"notes": ["Within 1.5 eV of the Fermi level the density of states, per eV and atom and averaged over about 0.1 eV, is highest (1.61) at the lower end of that range. Within 1.5 eV of the Fermi level it is lowest (0.080) at +0.70 eV."]}, "run_times": {"this_property": ["Our DFT code, r²SCAN single point with density of states (8 atoms, 405 k-points, 2,601-point k-mesh for the density of states): 13 s on 16 vCPUs (AMD EPYC)."]}}